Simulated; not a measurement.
{"formula": "MnIn2Cl2F2", "space_group": "C2/m", "property": "altermagnetism and spin splitting", "method": {"name": "r²SCAN+U+rVV10 (U = 1.7 eV on Mn)", "program": "dft", "known_error": "Its classing of a given order agreed with a second analysis for all 137 antiferromagnets in our tests, so it is as sure as the calculated order and structure."}, "notes": ["These values belong to the calculated collinear order, which may well not be the real one, and another order would have others.", "The remaining notes are on the crystal's structure and ground state.", "In our tests on five chlorides and bromides, the gap in r²SCAN with a U was up to 1.5 eV too narrow. We have tested no fluoride, whose gap may be several eV too narrow.", "r²SCAN+U+rVV10 can choose the wrong magnetic order, or give one to a crystal that really has none."], "values": {"is_altermagnet": false, "largest_spin_moment_within_a_sphere_μB": 4.19}, "structure": {"cell": {"a": 12.344, "b": 3.646, "c": 7.002, "beta": 107.66}, "sites": [["Mn", "2a", 0, 0, 0], ["In", "4i", 0.2137, 0, 0.7242], ["Cl", "4i", 0.4818, 0, 0.7425], ["F", "4i", 0.1774, 0, 0.0509]], "relaxed_in": "r²SCAN+U+rVV10 (U = 1.7 eV on Mn)", "starting_structure": "a calculated one from the Alexandria database"}, "ground_state": {"method": "r²SCAN+U+rVV10", "program": "dft", "energy_above_hull_meV_per_atom": 28, "magnetic_order": "antiferromagnetic"}, "notes_on_the_results": {"notes": ["In the calculated order, spins are opposed in all of the Mn–Mn pairs at 3.65 Å. The real crystal's pattern can be another.", "It isn't an altermagnet, since a translation takes one spin's atoms to the other's, which makes the two spins' bands the same at every k-point. None of the orders that were searched is one."]}}